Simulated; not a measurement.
{"formula": "K5U2O4F9", "space_group": "C2/c", "property": "effective masses", "method": {"name": "r²SCAN without spin–orbit coupling or phonons, as the bare bands' conductivity masses, averaged over each edge's carriers at 300 K", "program": "The DFT code and BoltzTraP2 26.3.1"}, "notes": ["A carrier's mass is the harmonic mean over directions.", "The distance to the next band is the least at one k-point, among the states within 0.1 eV of the edge.", "A density-of-states mass gives the effective density of states at 300 K, and can lie under the conductivity mass where a band isn't parabolic.", "Values are capped at 50 mₑ. A heavier mass is only rough, and the interpolation's noise can make it far too light.", "In reality an actinide's 5f bands are much changed by spin–orbit coupling and by correlation, which are left out, so the figures for any edge that is made of them are only a rough guide.", "Coordinates of k are in the reciprocal axes of the conventional cell.", "The remaining notes are on the crystal's structure and ground state.", "Where empty 5f levels set the gap, that in r²SCAN can be far narrower than a hybrid functional's, and we haven't tested it against measurement.", "With spin–orbit coupling a gap in r²SCAN is usually too narrow, so it needn't be nearer the real one than the gap without."], "caution": "Some of these results are doubtful; see the notes after them.", "structure": {"cell": {"a": 19.697, "b": 6.09, "c": 11.56, "beta": 101.57}, "sites": [["K", "4c", 0.25, 0.25, 0], ["K", "8f", 0.0223, 0.2459, 0.9173], ["K", "8f", 0.1809, 0.2566, 0.633], ["U", "8f", 0.1126, 0.2405, 0.284], ["O", "8f", 0.0801, 0.4964, 0.7216], ["O", "8f", 0.1437, 0.0231, 0.8476], ["F", "4e", 0, 0.0825, 0.25], ["F", "8f", 0.0659, 0.3272, 0.4404], ["F", "8f", 0.089, 0.0667, 0.1087], ["F", "8f", 0.198, 0.3904, 0.4195], ["F", "8f", 0.2043, 0.2949, 0.1971]], "relaxed_in": "r²SCAN", "starting_structure": "a calculated one from the Materials Project"}, "values": {"electron_mass_mₑ": "over 50", "electron_masses_by_direction_mₑ": {"at 5° from a": "over 50", "at 5° from the normal to the ab plane": "over 50", "along b": "over 50"}, "electron_density_of_states_mass_mₑ": 49, "effective_density_of_conduction_states_at_300_K_per_cm3": 8.7e+21, "conduction_bottom_at": "Γ", "distance_to_the_next_conduction_band_eV": 0.0, "hole_mass_mₑ": "over 50", "hole_masses_by_direction_mₑ": {"at 27° from the normal to the ab plane": 37, "along b": 40, "along [10−1]": "over 50"}, "hole_density_of_states_mass_mₑ": 19, "effective_density_of_valence_states_at_300_K_per_cm3": 2.1e+21, "valence_top_at": "zone-boundary point k = (1, 0, 0)", "distance_to_the_next_valence_band_eV": 0.0}, "ground_state": {"method": "r²SCAN", "program": "dft", "energy_above_hull_meV_per_atom": 0, "magnetic_order": "none"}, "notes_on_the_results": {"notes": ["The conduction band comes within 0.02 eV of its bottom at the zone-boundary point k = (1, 0, 0) too.", "Electrons, whose edge lies at Γ: 2200 mₑ at 5° from a, 4400 at 5° from the normal to the ab plane and 8800 along b, with a harmonic mean of 3700. Their band comes within 0.02 eV of that edge at the zone-boundary point k = (1, 0, 0), where the gap counts as direct. Their density-of-states mass, with all bands and valleys, is 49.3 mₑ. At the edge's own wavevector, the next band lies 0.01 eV higher. Among the states within 0.1 eV of the edge, that vertical distance falls to zero.", "Holes, whose edge lies at the zone-boundary point k = (1, 0, 0): 36.7 mₑ at 27° from the normal to the ab plane, 39.6 along b and 250 along [10−1], with a harmonic mean of 53. Their density-of-states mass, with all bands and valleys, is 18.9 mₑ. At the edge's own wavevector, the next band lies 0.03 eV lower. Among the states within 0.1 eV of the edge, that vertical distance falls to zero.", "The interpolation failed our checks on a uniform k-mesh of 96 points, so these masses are from one of 225, with any finer points near the band edges.", "The remaining notes are on the crystal's structure and ground state.", "Learned potentials relaxed some other structures of this formula and put them higher, and DFT didn't calculate them, so one may still be lower.", "The ground state's band edges weren't searched for again with spin–orbit coupling, so its gap with that may be too wide."], "on_the_method": {"known_error": "We have no test on bands as narrow as its electrons' and holes', whose masses depend strongly on the functional, and whose real carriers often hop as small polarons."}}, "run_times": {"this_property": ["r²SCAN single point with band energies, 10 runs (40 atoms, 16 k-points): from 8 s (bands at 5 k-points) to 2.7 min (bands at 320 k-points) on 16 vCPUs (AMD EPYC), summing to 12 min.", "BoltzTraP2, band interpolation and Boltzmann transport, 2 runs (40 atoms, 20 bands): 4 s (30 irreducible k-points) and 6 s (232 irreducible k-points) on 4 vCPUs (Intel Xeon).", "Together these used 3.2 vCPU-hours."]}}